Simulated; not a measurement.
{"formula": "Rb2Se2", "space_group": "P-62m", "property": "point defect", "of": {"defect": "Sb on Se's site", "site": ["Se", "4h", "1/3", "2/3", 0.1969]}, "method": {"name": "HSE06 supercell at one k-point, with the atoms held where r²SCAN+rVV10 left them after a search in PBEsol, and corrected for its size", "program": "VASP 6.6.1, with our DFT code for the band gap and the permittivities, and pydefect 0.10.1 for the correction"}, "notes": ["Charges from +1 to −1 were calculated, in a supercell of 48 atoms whose images lie 11.1 Å apart. There, at one mean-value k-point, away from Γ, VASP relaxed 13 defect structures with PBEsol, and then, with r²SCAN+rVV10, the best at each charge that the defect held. A relaxation stops, often at its first step in the second functional, once it is predicted to gain under 4 meV more in the first or 8 meV in the second, and that gain is counted. One that runs out of steps may have up to 50 meV left. The size correction (after Kumagai and Oba) uses a static permittivity of 4.7 to 6.8 by axis. Of two sites it is on the one that is lowest at a charge of −1, by 0.05 eV in PBEsol. Its other charges were started only there, and on another site its levels may differ.", "Each charge's spin was chosen at a k-point that splits degenerate levels, and in PBEsol unless another came close there, so a higher one may be the true one. Only the nearest neighbours are listed, so longer bonds may be left out.", "The remaining notes are on the crystal's structure and ground state.", "A real form can lie above another if it is made at high pressure or temperature. DFT can also misrank two forms, as r²SCAN puts rutile above anatase, and hcp Co above bcc.", "The gap in r²SCAN+rVV10 is typically 20 to 30% too narrow, by our tests."], "structure": {"cell": {"a": 9.272, "c": 6.145}, "sites": [["Rb", "3f", 0.3134, 0, 0], ["Rb", "3g", 0.6479, 0, 0.5], ["Se", "2e", 0, 0, 0.3045], ["Se", "4h", "1/3", "2/3", 0.1969]], "relaxed_in": "r²SCAN+rVV10", "starting_structure": "a calculated one from the Materials Project"}, "values": {"host_band_gap_eV": 1.87, "stable_charges": [1, 0, -1], "transition_levels": [{"charges": "+1/0", "above_valence_band_eV": 0.81, "below_conduction_band_eV": 1.07}, {"charges": "0/-1", "above_valence_band_eV": 1.71, "below_conduction_band_eV": 0.16}]}, "ground_state": {"method": "r²SCAN+rVV10", "program": "our DFT code", "energy_above_hull_meV_per_atom": 14, "magnetic_order": "none"}, "notes_on_the_results": {"notes": ["VASP then ran HSE06 on three of the defect's structures and on the perfect cell, with the atoms held. Those are the states that were stable in r²SCAN or might become so, and the hybrid hasn't tested any other charge. The valence-band top is the perfect cell's highest level, moved by r²SCAN's step from its k-point to the true top, and the gap of 1.9 eV is HSE06's by our DFT code.", "As the Fermi level rises through the gap, the defect's charge goes from +1 to 0, then −1. (+1/0) lies 0.81 eV above the valence-band top and 1.07 eV below the conduction-band bottom. (0/−1) lies 1.71 eV above the valence-band top and 0.16 eV below the conduction-band bottom.", "Counting from the valence-band top, the study from r²SCAN+rVV10's energies, in the same gap, has (+1/0) at 0.68 eV; (0/−1) at 1.64 eV.", "At a charge of −1, it has 2 Se at 2.73 to 3.16 Å, where Se had 1 Se at 2.42 Å, and lies 0.5 Å off the site. At a charge of 0, with one unpaired electron and 62% of the atoms' spin on one Sb, it has 2 Se at 2.67 to 2.87 Å, where Se had 1 Se at 2.42 Å, and lies 0.6 Å off the site. At a charge of +1, with two unpaired electrons and 61% of the atoms' spin on one Sb, it has 1 Se at 2.52 Å, where Se had 1 Se at 2.42 Å, and lies 0.3 Å off the site.", "The remaining notes are on the crystal's structure and ground state.", "The crystal lies 14 meV per atom above another structure of this formula, one built by analogy with a form of RbTe, in space group Pbam."], "on_the_method": {"known_error": "Only two deep acceptors' levels were checked, which were 0.06 and 0.13 eV deeper than measured."}}, "run_times": {"this_property": ["Our DFT code, r²SCAN single point, 2 runs (12 atoms): 17 s (36 k-points) and 27 s (96 k-points) on 4 vCPUs (AMD EPYC).", "Our DFT code, r²SCAN single point with band energies (12 atoms, 36 k-points, bands at 44 k-points): 20 s on 16 vCPUs (AMD EPYC).", "Our DFT code, r²SCAN single point with band energies, 2 runs (12 atoms, 36 k-points): 22 s (bands at 6 k-points) and 25 s (bands at 12 k-points) on 4 vCPUs (AMD EPYC).", "Our DFT code, HSE06 single point with band energies (12 atoms, 45 k-points, bands at 1 k-point): 81 s on 16 vCPUs (AMD EPYC).", "Our DFT code, r²SCAN single point with band energies (12 atoms, 80 k-points, bands at 4 k-points): 17 s on 4 vCPUs (AMD EPYC).", "Our DFT code, r²SCAN DFPT Γ-point phonons, permittivity and Born charges with their ground state (12 atoms, 45 k-points, further k-points of its own for the field's response): 79 s on 16 vCPUs (AMD EPYC).", "pydefect, finite-size charge corrections, 14 runs: 2 to 4 s each on 4 vCPUs (AMD EPYC), summing to 34 s.", "Its runs, timed or not, include those on the perfect crystal, and the semilocal search for the defect's structures."]}}